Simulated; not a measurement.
{"formula": "LaScMoO6", "space_group": "P312", "property": "Seebeck coefficient against doping and temperature", "of": {"carriers": "holes"}, "method": {"name": "Boltzmann equation at a constant relaxation time, on r²SCAN's bands with spin–orbit coupling", "program": "The DFT code and BoltzTraP2 26.3.1", "known_error": "In our only tests with gaps over 1 eV in r²SCAN, on three oxides and TiCoSb, whose gaps reach 2.2 eV, it fell short of all 14 measured coefficients, typically by a third."}, "notes": ["BoltzTraP2 interpolated the bands from 66 k-points that symmetry leaves distinct, and misses further points near the edges by about 3 meV.", "Each mass is that of one parabolic band with as many holes and the same conductivity or Seebeck coefficient.", "The values without an axis are for grains of all orientations side by side.", "While one sign of carrier conducts, the coefficient depends on how the relaxation time changes with energy, and not on its length. The second set of values has scattering in proportion to the density of states, which in doped crystals missed measurements by more, nearly always falling short, and sometimes had the wrong sign.", "Doping only moves the Fermi level in the static crystal's bands, which is crude at 10²¹ per cm³. Phonon drag and polarons are left out, and whether the crystal can be so doped or so heated isn't calculated.", "The remaining notes are on the crystal's structure and ground state.", "The gap in r²SCAN is typically 20 to 30% too narrow, by our tests."], "caution": "Some of these results are doubtful; see the notes after them.", "structure": {"cell": {"a": 5.301, "c": 5.112}, "sites": [["La", "1a", 0, 0, 0], ["Sc", "1d", "1/3", "2/3", 0.5], ["Mo", "1f", "2/3", "1/3", 0.5], ["O", "6l", 0.3808, 0.0236, 0.7123]], "relaxed_in": "r²SCAN", "starting_structure": "a calculated one from the Alexandria database"}, "values": {"net_doping_per_cm3": [1e+18, 1e+19, 1e+20, 1e+21], "seebeck_coefficient_microvolt_per_K": {"300 K": [714, 516, 319, 131], "600 K": [788, 590, 392, 198], "900 K": [840, 641, 443, 248]}, "seebeck_coefficient_with_scattering_by_density_of_states_microvolt_per_K": {"300 K": [659, 461, 267, 90], "600 K": [741, 543, 345, 151], "900 K": [791, 592, 394, 199]}, "seebeck_coefficient_by_axis_microvolt_per_K": {"a": {"300 K": [711, 512, 315, 126], "600 K": [784, 586, 388, 194], "900 K": [840, 642, 444, 250]}, "c": {"300 K": [718, 520, 323, 137], "600 K": [793, 595, 397, 202], "900 K": [839, 640, 442, 246]}}, "conductivity_over_relaxation_time_1e18_per_ohm_m_s": {"300 K": [0.011, 0.11, 1.1, 9.2], "600 K": [0.0071, 0.071, 0.71, 6.4], "900 K": [0.0051, 0.051, 0.51, 4.7]}, "conductivity_over_relaxation_time_by_axis_1e18_per_ohm_m_s": {"a": {"300 K": [0.0089, 0.089, 0.87, 7.5], "600 K": [0.0057, 0.057, 0.56, 5.0], "900 K": [0.004, 0.04, 0.4, 3.7]}, "c": {"300 K": [0.015, 0.14, 1.4, 13], "600 K": [0.01, 0.1, 1.0, 9.1], "900 K": [0.0073, 0.073, 0.72, 6.8]}}, "fermi_level_below_the_valence_band_top_eV": {"300 K": [-0.15, -0.09, -0.03, 0.04], "600 K": [-0.37, -0.25, -0.13, 0.0], "900 K": [-0.61, -0.43, -0.25, -0.07]}, "conductivity_mass_in_electron_masses": {"300 K": [2.6, 2.6, 2.7, 3.0], "600 K": [3.9, 4.0, 4.0, 4.4], "900 K": [5.5, 5.5, 5.6, 6.0]}, "seebeck_mass_in_electron_masses": {"300 K": [5.5, 5.5, 5.5, 5.0], "600 K": [4.9, 4.9, 4.9, 4.7], "900 K": [4.9, 4.9, 4.9, 4.8]}, "highest_power_factor_over_relaxation_time_1e10_W_per_m_K2_s": {"300 K": 17, "600 K": 25, "900 K": 29}, "doping_at_that_power_factor_per_cm3": {"300 K": 6e+20, "600 K": 1e+21, "900 K": 1e+21}, "seebeck_coefficient_at_that_power_factor_microvolt_per_K": {"300 K": 176, "600 K": 198, "900 K": 248}, "gap_of_these_bands_eV": 2.93}, "ground_state": {"method": "r²SCAN", "program": "dft", "energy_above_hull_meV_per_atom": 66, "magnetic_order": "none"}, "notes_on_the_results": {"notes": ["The bands have a gap of 2.93 eV, against a gap of 2.94 eV without spin–orbit coupling. r²SCAN puts empty f bands too low and filled ones too high, so these results would be unreliable if the narrow f bands of La lay near a band edge, which this calculation doesn't tell.", "Within 0.3 eV of their top, the valence bands have maxima at M (3 valleys), at Γ (one valley, 0.01 eV lower), at L (3 valleys, 0.17 eV lower), at a point near k = (0.33, 0.33, 0.12) (2 valleys, in one spin–orbit branch, 0.19 eV lower) and further off at other points. Here k is in the reciprocal axes of the conventional cell. Valleys with a barrier of under 15 meV between them count as one. Where the coupling parts the spins, a valley that is named for a point may lie beside it.", "The highest power factor is sought among the dopings of 10¹⁷ to 10²¹ per cm³ that give the coefficient the carriers' own sign, and leave the Fermi level within 0.5 eV of the gap. At 600 and 900 K it is still rising at one of those limits."]}, "run_times": {"this_property": ["r²SCAN+SOC single point with band energies, 2 runs (9 atoms, 81 k-points): 6 s (bands at 52 k-points) and 7 s (bands at 50 k-points) on 16 vCPUs (AMD EPYC).", "BoltzTraP2, band interpolation and Boltzmann transport (9 atoms, 22 bands, 66 irreducible k-points): 8 s on 4 vCPUs (AMD EPYC).", "BoltzTraP2, band interpolation and search for valleys (9 atoms, 22 bands, 66 irreducible k-points): 3 s on 4 vCPUs (AMD EPYC).", "Together these used 4.2 vCPU-minutes."]}}